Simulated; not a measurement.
{"material": "amorphous SiO₂/largely crystalline HfO₂ with an oxide layer of 75% Ga and 25% Sm", "family": "dipole layers between amorphous silica and largely crystalline hafnia", "design": {"dopant": "Ga", "codopant": "Sm", "share": 25}, "added_cations_1e14_per_cm2": {"Ga": 5.44, "Sm": 1.81}, "method": "Learned potentials made this structure. NEP89 quenched the two films, and PET-MAD relaxed them, and then, with every mass set to 25 u, melted the middle of the stack at 5000 K, held it at 3200 K for 4.5 ps, cooled it to 1400 K in 9 ps and then to 100 K, and relaxed it. r²SCAN in our DFT code at 500 eV (PAW, Γ point, dipole correction) then relaxed it for up to 12 steps, towards 0.12 eV/Å. Atoms tagged 0 stayed where the potentials put them, and those tagged 2 moved as one body. The undoped stacks' and crystalline oxides' values were calculated beforehand in our DFT code, with the same PAW files. A threshold shift is the vacuum step of a blank, which is the same stack with a layer of HfO₂, less this stack's. The learned potential is poor for open 4f shells, so it melted Y in place of Sm, and only the DFT relaxation tells the two apart. There Sm is trivalent, with its 4f electrons held in the core, so their levels are left out of the gap.", "check_against_measurements": "This method missed its check: for six elements, differences between mean shifts were 0.32 V off, where 0.25 was allowed and predicting no change gives 0.44. That supports a large change's direction, and not its size. The other quantities are unchecked. No measured shift was compared for Ga. No measured shift was compared for Sm.", "limits": "There is no silicon channel, gate metal or fixed charge, and the layer was put at the interface by hand. The potentials have no explicit long-range electrostatics. PET-MAD's energies favour large dipoles more than r²SCAN's do, so it probably exaggerates differences between layers. The slab's free faces can set its gap. The melt's height is fixed by an assumed volume for each oxide, which the added thickness mostly repeats.", "note": "This is one small glass. Its step scatters from glass to glass by 0.6 to 1.2 V, depending on the layer, so only the mean of many is a prediction. A state's shares are as our DFT code divides it among the atoms, and another division would give other shares.", "caution": "Some of these results are doubtful; see the notes after them.", "zero_of_the_shifts": "The blank only adds HfO₂ to HfO₂, which should shift nothing, yet its vacuum step lies 0.26 ± 0.05 V from that of the stack with no layer, for an unknown cause. So the zero of these shifts is unsure by about that much, and those from the blank were mostly more negative than the measured ones. This layer's mean shift is negative from the blank and positive from the stack with no layer, so the calculation doesn't show which way it moves a threshold.", "threshold_shift_of_all_cells_V": {"mean": -0.118, "standard_error": 0.086, "cells": 127, "mean_from_the_stack_with_no_layer": 0.145}, "r2SCAN": {"vacuum_step_hafnia_less_silica_eV": -1.607, "slab_gap_eV": 3.89, "highest_filled_state_shares": {"O": 0.95, "Si": 0.0, "Hf": 0.03, "Ga": 0.01, "Sm": 0.0}, "lowest_empty_state_shares": {"O": 0.47, "Si": 0.01, "Hf": 0.39, "Ga": 0.12, "Sm": 0.01}, "threshold_shift_V": 0.082, "largest_force_left_eV_per_angstrom": 0.091, "dopants": {"Ga": {"effective_coordination_number": 3.98, "oxygen_bond_angstrom": 1.859, "share_of_its_oxygens_on_Si": 0.24, "share_of_its_oxygens_on_Hf": 0.67}, "Sm": {"effective_coordination_number": 4.75, "oxygen_bond_angstrom": 2.327, "share_of_its_oxygens_on_Si": 0.36, "share_of_its_oxygens_on_Hf": 0.64}}, "Si_O_Si_bridges": 44, "oxygens_on_one_Si": 8, "O_O_bonds": 0}, "structure_from_the_learned_potentials": {"cell_angstrom": [10.5, 10.5, 29.0], "elements": "O Si Si O O O Si O O O O Si O Si Si O Si Si O O O Si Si O O O O O O O O O Si O O O Si Si O O O Si O O O O Si O Si O Si O O O O Si O O Si Si O O Si Si O O Si O Si O O O Hf O O Hf O O Hf O O O Hf Hf Hf O O Hf O O Hf O O Hf O O O Hf O O O O O O Hf Hf O O O O O O O O O O O Hf Hf O O O O O O Hf Hf O O Hf O O Hf Hf Hf O O O O Hf O Hf Hf Hf O O Ga Sm O O O O O Ga Ga Sm O Ga O Ga O O Ga O", "tags": "11011110011110101111101110110111100101000000001100000110011111001001000012212211222112212211122211111112211121121222122111212212221122222111122111111111111111111111", "positions_angstrom": [[1.54, 2.571, 9.75], [1.694, 7.992, 9.447], [0.545, 3.571, 8.922], [2.04, 2.845, 12.461], [0.135, 4.665, 10.037], [5.59, 5.112, 18.515], [5.565, 3.006, 10.996], [4.433, 6.752, 5.335], [5.133, 9.379, 5.831], [6.302, 2.253, 14.899], [4.892, 5.59, 9.547], [9.383, 5.228, 10.881], [9.278, 9.235, 10.983], [8.955, 9.348, 6.972], [4.35, 9.025, 14.089], [5.259, 4.156, 5.391], [10.17, 7.928, 11.563], [7.05, 2.881, 13.648], [0.531, 8.413, 12.814], [5.857, 1.515, 10.413], [8.877, 3.777, 11.511], [8.358, 6.497, 8.225], [3.501, 9.871, 11.155], [7.82, 1.612, 12.784], [3.984, 3.299, 10.735], [4.256, 7.725, 7.772], [8.571, 6.151, 9.795], [9.559, 6.426, 12.003], [6.817, 6.023, 8.149], [5.422, 10.153, 14.574], [0.978, 3.846, 16.92], [5.923, 3.31, 12.541], [5.842, 0.138, 9.561], [9.848, 2.943, 7.948], [9.446, 10.3, 8.186], [5.182, 7.634, 13.968], [4.066, 5.213, 5.769], [2.621, 2.446, 10.99], [5.896, 3.523, 7.801], [5.955, 1.586, 5.876], [10.474, 4.151, 5.658], [6.244, 3.152, 6.255], [1.408, 8.662, 8.009], [2.59, 8.597, 5.768], [10.284, 9.016, 6.046], [8.441, 7.936, 7.545], [9.025, 2.16, 11.755], [9.023, 1.318, 10.359], [6.064, 0.06, 6.489], [7.864, 3.404, 6.069], [1.165, 8.214, 6.476], [2.559, 4.74, 5.322], [1.379, 4.453, 7.825], [7.297, 9.969, 9.592], [3.085, 0.91, 11.069], [1.242, 4.994, 6.273], [0.971, 6.608, 6.304], [2.533, 6.625, 9.364], [1.136, 1.895, 13.458], [8.858, 10.305, 9.768], [4.86, 9.622, 10.326], [6.618, 3.945, 10.172], [9.262, 3.897, 6.733], [3.867, 6.323, 8.562], [2.336, 9.069, 10.422], [5.434, 0.229, 7.989], [4.122, 8.143, 6.174], [0.356, 7.517, 10.16], [6.134, 4.733, 8.863], [9.126, 5.378, 7.375], [7.634, 10.082, 6.332], [3.843, 5.244, 7.368], [5.672, 3.351, 19.572], [5.517, 7.697, 21.862], [5.516, 10.42, 21.668], [1.91, 0.372, 19.297], [9.017, 7.697, 21.86], [7.269, 5.211, 23.623], [1.704, 5.667, 16.664], [3.399, 1.829, 15.925], [9.019, 10.42, 21.669], [0.266, 2.77, 23.673], [9.017, 3.918, 23.25], [9.022, 5.305, 19.416], [5.176, 1.209, 16.129], [3.766, 5.211, 23.623], [9.015, 2.446, 21.86], [5.608, 7.124, 19.277], [3.766, 8.019, 23.675], [7.266, 2.769, 23.679], [9.006, 2.113, 19.384], [9.277, 8.426, 17.647], [0.66, 2.479, 14.894], [9.018, 9.167, 23.252], [0.268, 8.019, 23.675], [0.268, 10.462, 23.626], [8.881, 5.582, 17.45], [1.956, 3.803, 19.711], [7.716, 3.78, 19.579], [6.393, 5.3, 15.686], [10.334, 3.804, 19.645], [6.506, 8.933, 19.394], [3.856, 3.717, 20.174], [0.266, 5.212, 23.623], [2.018, 3.917, 23.25], [9.514, 0.039, 16.98], [4.855, 10.106, 17.358], [7.692, 0.218, 16.165], [7.267, 10.46, 23.626], [3.785, 6.942, 20.078], [2.255, 2.266, 18.525], [9.019, 5.171, 21.666], [3.821, 0.932, 20.076], [2.018, 10.42, 21.668], [5.518, 5.171, 21.667], [5.518, 2.446, 21.863], [7.005, 1.428, 20.047], [5.518, 3.918, 23.25], [7.266, 6.582, 22.15], [7.984, 7.787, 15.062], [3.084, 9.208, 18.893], [1.044, 0.442, 17.316], [2.018, 2.446, 21.861], [5.544, 2.028, 18.056], [3.767, 2.77, 23.676], [3.767, 1.331, 22.151], [9.119, 8.741, 19.672], [7.268, 8.019, 23.677], [2.016, 5.171, 21.667], [2.017, 9.167, 23.251], [10.46, 6.777, 19.982], [3.432, 5.233, 15.969], [0.266, 6.581, 22.149], [5.518, 9.168, 23.252], [0.266, 1.331, 22.15], [2.017, 7.698, 21.859], [3.767, 10.461, 23.627], [4.914, 7.364, 17.366], [0.29, 1.348, 20.117], [1.912, 7.547, 19.354], [0.582, 9.167, 19.671], [7.266, 1.332, 22.152], [3.766, 6.582, 22.149], [5.492, 0.168, 19.268], [10.317, 1.661, 12.539], [3.063, 8.908, 15.153], [4.984, 5.487, 16.797], [9.492, 3.884, 15.88], [3.713, 9.301, 12.638], [1.98, 5.528, 18.72], [8.23, 3.834, 14.135], [0.061, 6.127, 15.548], [1.866, 0.487, 13.686], [1.096, 9.46, 14.19], [9.209, 7.098, 16.339], [7.786, 9.992, 14.307], [9.233, 2.14, 17.41], [6.491, 6.813, 14.826], [8.857, 0.048, 18.927], [3.568, 8.712, 17.047], [10.013, 9.767, 15.105], [1.957, 7.633, 17.324], [1.742, 2.142, 16.609], [7.545, 6.696, 19.993]]}, "structure_after_r2SCAN": {"cell_angstrom": [10.5, 10.5, 29.0], "elements": "O Si Si O O O Si O O O O Si O Si Si O Si Si O O O Si Si O O O O O O O O O Si O O O Si Si O O O Si O O O O Si O Si O Si O O O O Si O O Si Si O O Si Si O O Si O Si O O O Hf O O Hf O O Hf O O O Hf Hf Hf O O Hf O O Hf O O Hf O O O Hf O O O O O O Hf Hf O O O O O O O O O O O Hf Hf O O O O O O Hf Hf O O Hf O O Hf Hf Hf O O O O Hf O Hf Hf Hf O O Ga Sm O O O O O Ga Ga Sm O Ga O Ga O O Ga O", "tags": "11011110011110101111101110110111100101000000001100000110011111001001000012212211222112212211122211111112211121121222122111212212221122222111122111111111111111111111", "positions_angstrom": [[1.487, 2.526, 9.727], [1.684, 7.999, 9.437], [0.545, 3.571, 8.922], [1.979, 2.921, 12.396], [0.182, 4.702, 10.023], [5.365, 5.314, 18.386], [5.483, 2.993, 10.922], [4.433, 6.752, 5.335], [5.133, 9.379, 5.831], [6.318, 2.444, 14.883], [4.901, 5.605, 9.546], [9.424, 5.275, 10.857], [9.273, 9.269, 10.991], [8.955, 9.348, 6.972], [4.234, 9.17, 14.012], [5.259, 4.156, 5.391], [10.181, 7.961, 11.556], [6.928, 3.049, 13.545], [0.559, 8.458, 12.782], [5.836, 1.497, 10.396], [8.877, 3.823, 11.412], [8.358, 6.497, 8.225], [3.44, 9.906, 11.103], [7.759, 1.778, 12.734], [3.923, 3.304, 10.589], [4.256, 7.725, 7.772], [8.577, 6.176, 9.792], [9.593, 6.454, 11.993], [6.817, 6.023, 8.149], [5.207, 10.409, 14.422], [0.837, 4.059, 16.758], [5.713, 3.292, 12.488], [5.827, 0.116, 9.555], [9.848, 2.943, 7.948], [9.446, 10.3, 8.186], [5.198, 7.87, 13.902], [4.066, 5.213, 5.769], [2.579, 2.469, 10.951], [5.896, 3.523, 7.801], [5.955, 1.586, 5.876], [10.474, 4.151, 5.658], [6.244, 3.152, 6.255], [1.408, 8.662, 8.009], [2.59, 8.597, 5.768], [10.284, 9.016, 6.046], [8.441, 7.936, 7.545], [8.97, 2.222, 11.675], [8.919, 1.335, 10.311], [6.064, 0.06, 6.489], [7.864, 3.404, 6.069], [1.165, 8.214, 6.476], [2.559, 4.74, 5.322], [1.379, 4.453, 7.825], [7.275, 9.926, 9.603], [3.075, 0.952, 11.083], [1.242, 4.994, 6.273], [0.971, 6.608, 6.304], [2.544, 6.644, 9.381], [1.051, 1.977, 13.378], [8.833, 10.307, 9.756], [4.823, 9.623, 10.321], [6.591, 3.927, 10.17], [9.262, 3.897, 6.733], [3.867, 6.323, 8.562], [2.269, 9.157, 10.344], [5.434, 0.229, 7.989], [4.122, 8.143, 6.174], [0.337, 7.542, 10.141], [6.134, 4.733, 8.863], [9.126, 5.378, 7.375], [7.634, 10.082, 6.332], [3.843, 5.244, 7.368], [5.433, 3.547, 19.411], [5.287, 7.906, 21.693], [5.285, 10.629, 21.5], [1.704, 0.577, 19.132], [8.786, 7.906, 21.692], [7.038, 5.42, 23.454], [1.562, 5.874, 16.498], [3.247, 2.127, 15.732], [8.789, 10.629, 21.5], [0.036, 2.979, 23.504], [8.786, 4.127, 23.081], [8.789, 5.504, 19.26], [4.989, 1.437, 15.962], [3.535, 5.42, 23.455], [8.784, 2.655, 21.692], [5.388, 7.325, 19.145], [3.535, 8.228, 23.507], [7.036, 2.978, 23.51], [8.785, 2.3, 19.208], [9.115, 8.619, 17.517], [0.487, 2.596, 14.768], [8.788, 9.376, 23.083], [0.037, 8.228, 23.506], [0.037, 10.671, 23.457], [8.691, 5.82, 17.308], [1.726, 4.001, 19.522], [7.489, 3.977, 19.397], [6.244, 5.422, 15.623], [10.105, 4.014, 19.46], [6.244, 9.14, 19.227], [3.619, 3.949, 20.016], [0.035, 5.421, 23.455], [1.787, 4.126, 23.081], [9.36, 0.187, 16.827], [4.632, 10.34, 17.188], [7.568, 0.315, 16.0], [7.036, 10.669, 23.457], [3.558, 7.141, 19.923], [2.064, 2.465, 18.35], [8.788, 5.38, 21.497], [3.609, 1.175, 19.915], [1.787, 10.629, 21.5], [5.287, 5.38, 21.498], [5.287, 2.655, 21.694], [6.782, 1.618, 19.885], [5.287, 4.127, 23.082], [7.036, 6.791, 21.981], [7.904, 7.866, 14.879], [2.905, 9.416, 18.773], [0.899, 0.619, 17.154], [1.787, 2.654, 21.692], [5.337, 2.234, 17.889], [3.536, 2.979, 23.507], [3.536, 1.54, 21.983], [8.935, 8.946, 19.538], [7.037, 8.228, 23.508], [1.785, 5.38, 21.498], [1.787, 9.376, 23.082], [10.235, 6.987, 19.823], [3.282, 5.464, 15.769], [0.035, 6.79, 21.98], [5.287, 9.376, 23.083], [0.035, 1.54, 21.982], [1.786, 7.906, 21.69], [3.536, 10.67, 23.458], [4.73, 7.571, 17.239], [0.087, 1.572, 19.946], [1.701, 7.742, 19.208], [0.385, 9.378, 19.531], [7.035, 1.54, 21.983], [3.536, 6.791, 21.98], [5.261, 0.375, 19.103], [10.264, 1.684, 12.428], [2.941, 9.016, 15.054], [4.796, 5.708, 16.662], [9.25, 4.086, 15.734], [3.559, 9.3, 12.57], [1.762, 5.743, 18.56], [8.004, 4.169, 13.88], [-0.071, 6.331, 15.402], [1.785, 0.588, 13.664], [1.037, 9.542, 14.153], [9.108, 7.314, 16.201], [7.631, 10.076, 14.078], [9.058, 2.299, 17.252], [6.43, 6.869, 14.679], [8.665, 0.239, 18.776], [3.384, 8.912, 16.938], [9.909, 9.844, 14.998], [1.766, 7.848, 17.185], [1.577, 2.345, 16.445], [7.321, 6.904, 19.837]]}, "notes_on_the_results": {"known_limit": "Where our DFT code holds a lanthanide's 4f shell in the core, it uses pslibrary's PAW files with an added f projector. That projector was set by agreement with VASP, so a repeat in VASP isn't wholly independent. "}, "run_times": ["melt and quench of 2 cells with the learned potential PET-MAD, 64 runs (164 atoms): 2,119 to 5,181 s each on 4 vCPUs (AMD EPYC, Intel Xeon).", "r²SCAN relaxation in our DFT code, 128 runs (164 atoms): 123 to 855 s each on 16 vCPUs (AMD EPYC, Intel Xeon).", "HSE06 single point in our DFT code, 4 runs (164 atoms): 440 to 937 s each on 16 vCPUs (AMD EPYC, Intel Xeon)."]}